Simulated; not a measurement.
{"formula": "BaZnO2", "space_group": "P3_121", "property": "point defect", "of": {"defect": "Mn on Zn's site"}, "method": {"name": "r²SCAN supercell at one k-point, searched from several starting structures in PBEsol, corrected for its size, and set against HSE06's band edges", "program": "VASP 6.6.1, with our DFT code for the band edges and the permittivity, and pydefect 0.10.1 for the correction", "known_error": "Twenty-nine levels of Ti to Cu, nearly all in tetrahedral semiconductors, were 0.2 eV from measured ones on average, but both in gaps of over 3.5 eV were 0.8 too high; formation energies were 0.5 eV off for Schottky and Frenkel pairs, nearly all in halides, and a like calculation of neutral oxygen vacancies was 0.8 eV off."}, "notes": ["Charges from +3 to −1 were calculated, in a supercell of 72 atoms whose images lie 10.2 Å apart. There, at one mean-value k-point, away from Γ, VASP relaxed 26 defect structures with PBEsol, and then, with r²SCAN, the best at each charge that the defect held. A relaxation stops, often at its first step in the second functional, once it is predicted to gain under 4 meV more in the first or 8 meV in the second, and that gain is counted. One that runs out of steps may have up to 50 meV left. The size correction (after Kumagai and Oba) uses a static permittivity of 13.2 to 14.4 by axis.", "Where Mn has a partly filled d or f shell, its levels are less sure, since r²SCAN misplaces such a shell.", "The remaining notes are on the crystal's structure and ground state.", "The gap in r²SCAN is typically 20 to 30% too narrow, by our tests."], "caution": "Some of these results are doubtful; see the notes after them.", "values": {"host_band_gap_eV": 3.94, "stable_charges": [3, 2, 1, 0], "transition_levels": [{"charges": "+3/+2", "above_valence_band_eV": 0.95, "below_conduction_band_eV": 2.99}, {"charges": "+2/+1", "above_valence_band_eV": 1.34, "below_conduction_band_eV": 2.6}, {"charges": "+1/0", "above_valence_band_eV": 2.18, "below_conduction_band_eV": 1.76}], "formation_energy_with_fermi_level_at_valence_band_top_eV": {"+3": -4.03, "+2": -3.08, "+1": -1.74, "0": 0.44}, "formation_energy_with_fermi_level_in_mid_gap_eV": 0.23, "growth_for_these_energies": {"favours_the_defect": "most", "chemical_potentials_from_elements_at_0_K_eV": {"Mn": -1.02, "Zn": -0.04}, "in_equilibrium_with": ["solid BaZn₁₃ from the Materials Project", "solid Ba₄Mn₂O₇ (structure by analogy)", "solid Ba₂Mn₂O₅ from our own calculations"]}, "unpaired_electrons": {"+3": 2, "+2": 3, "+1": 4, "0": 5}, "capture_of_a_carrier": {"charge_before": 0, "captures": "hole", "zero_phonon_line_eV": 2.18, "relaxation_energy_eV": null, "mean_phonon_energy_meV": null, "huang_rhys_factor": null, "classical_barrier_to_nonradiative_capture_eV": null, "emission_peak_if_radiative_eV": null, "emission_width_at_300_K_eV": null}}, "structure": {"cell": {"a": 5.88, "c": 6.729}, "sites": [["Ba", "3a", 0.3458, 0, "1/3"], ["Zn", "3b", 0.4162, 0, "5/6"], ["O", "6c", 0.1269, 0.7035, 0.9592]], "relaxed_in": "r²SCAN", "starting_structure": "a measured one from the Crystallography Open Database"}, "ground_state": {"method": "r²SCAN", "program": "our DFT code", "energy_above_hull_meV_per_atom": 0, "magnetic_order": "none"}, "notes_on_the_results": {"notes": ["Aligned by the mean electrostatic potential, HSE06's valence-band top lies 0.83 eV below r²SCAN's, and its conduction-band bottom 0.29 eV above r²SCAN's, whose gap is 2.82 eV with the supercell's settings. Unless it is said below, a deep level stays put while those edges move, so its depth changes by that edge's shift.", "At a charge of +3, with two unpaired electrons and 89% of the atoms' spin on one Mn, it has 4 O at 1.69 to 1.73 Å, where Zn had 4 O at 1.92 to 2.02 Å. At a charge of +2, with three unpaired electrons and 90% of the atoms' spin on one Mn, it has 4 O at 1.79 Å, where Zn had 4 O at 1.92 to 2.02 Å. At a charge of +1, with four unpaired electrons and 93% of the atoms' spin on one Mn, it has 4 O at 1.84 to 1.94 Å, where Zn had 4 O at 1.92 to 2.02 Å. At a charge of 0, with five unpaired electrons and 93% of the atoms' spin on one Mn, it has 4 O at 1.94 to 2.07 Å, where Zn had 4 O at 1.92 to 2.02 Å.", "At a charge of 0 the defect can capture a hole from the valence-band top, which frees 2.18 eV. The energy that the atoms then give to phonons is uncertain, since before they move the captured carrier may lie partly in a band, so it isn't given, and nor is what follows from it. Any error in HSE06's gap passes into these energies. Transitions within Mn's own d or f shells weren't calculated.", "With the Fermi level at the valence-band top, the formation energy is 5.88 eV at a charge of −1. By these runs that charge is never stable, and in a larger cell the defect may not keep it.", "O₂ is taken as no richer than at 1000 K and 1 bar, and all else is at 0 K. Elemental Mn is taken as antiferromagnetic, body-centred cubic δ-Mn. That came out below α-Mn, the real form at room temperature, in the collinear magnetic orders that we calculated. With the Fermi level less than 1.74 eV above the valence-band top its energy is below zero, so it would form until it had pushed the Fermi level back.", "Only the nearest neighbours are listed, so longer bonds may be left out. HSE06 often makes so wide a gap too narrow, by a few tenths of an eV or, in the widest, by over 2 eV, so levels may lie further from one edge or both than is given, and one just inside the true gap may be missed. The edges' error also passes into the formation energies of charged states, and of those with a shallow or localised carrier."]}, "run_times": {"this_property": ["Our DFT code, r²SCAN single point (12 atoms, 4×4×4 k-mesh): 11 s on 4 vCPUs (Intel Xeon Platinum 8488C).", "Our DFT code, HSE06 single point with band energies (12 atoms, 4×4×4 k-mesh, bands at 1 k-point): 26 s on 16 vCPUs (AMD EPYC).", "Our DFT code, r²SCAN single point with band energies (12 atoms, 5×5×5 k-mesh, bands at 4 k-points): 8 s on 4 vCPUs (AMD EPYC 9R45).", "Our DFT code, r²SCAN DFPT Γ-point phonons, permittivity and Born charges with their ground state (12 atoms, 100 k-points, 100-point k-mesh for the density and further k-points of its own for the field's response): 86 s on 4 vCPUs (AMD EPYC 9R45).", "pydefect, finite-size charge corrections, 28 runs: 2 to 3 s each on 4 vCPUs, summing to 63 s.", "Its runs, timed or not, include those on the perfect crystal, and any on an element, but not those behind its hull of competing phases."]}}